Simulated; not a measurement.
{"subject": "Segregation of H as an interstitial to the coincidence interface of NiAl(110) with Ru(0001)", "series": ["Guests as interstitials at the coincidence interface of NiAl(110) with Ru(0001), in which the guest changes", "H as an interstitial at the interfaces of NiAl (CsCl type), in which the other material or the faces that meet changes"], "method": "Plane-wave PAW r²SCAN, at a cutoff of 510 eV, with no spin–orbit coupling, zero-point energy or entropy. The periodic cell has 172 sites and one guest for every 0.93 nm² of the interface, 8.1 Å from its images. Its size is fixed, and its second interface, whose atoms are held, is 14.3 Å away across the NiAl. The learned potential PET-MAD proposed forms at the interface from 66 starts. r²SCAN relaxed 15 of those forms, mostly the likeliest to be lowest. The perfect crystal, in a cell of 128 sites, was searched likewise. Throughout, the perfect crystal included, the guest is an added atom. It may prefer another sort of site, which isn't compared here. A guest beside a vacancy wasn't tried, and a large one may lie lower there. Nor was it tried on the sites of the Ru or inside that, where it may lie lower. Relaxations ran to 0.015 eV/Å, looser than the program's default, on 4 k-points with a Gaussian smearing of 0.25 eV. Each energy is a single point on 25 k-points, at a smearing of 0.15 eV, with a search for lower electronic states, extrapolated to no smearing. In those the program solves a few k-points and interpolates to the rest, which isn't its default, and the search's trials take a coarser mesh. The other cells' meshes are about as dense. The other methods are such single points on r²SCAN's lowest structures, scaled to their own volume of NiAl: PBEsol (480 eV, lengths × 0.9993) and RPBE (480 eV, lengths × 1.0186). Neighbours are an element's atoms up to 1.25 times as far as its nearest. A segregation energy is a form's energy less that of the guest's lowest form in the perfect crystal, so a negative one means that the interface binds it. Whether the guest would dissolve or precipitate isn't tested.", "known_errors": "In our tests on 6 cases at interfaces, twice the area moved the lowest segregation energy by 0.04 eV on average (8% of the mean size, and at most 0.11 eV), and the change in the work of separation by 0.07 eV on average (8% of the mean size, and at most 0.18 eV). Harder searches on other potentials found a form over 0.05 eV lower, in the bulk or at the interface, in none of 20 random cases, and on the faces in 4 of 20. None of those tests had a compound wire or SiO2. An added guest in a conducting compound has many forms. ", "lab_check": "Too few measurements could be compared to pass or fail our segregation energies at interfaces. Against the only one, a loosely measured enthalpy at Al's interface with Al₂O₃, r²SCAN bound the guest too weakly, by 57% of the measured size.", "clean_interface": {"method": "r²SCAN", "surface_cells_of_wire_and_partner": [8, 15], "angle_between_their_shortest_lattice_vectors_deg": 30.0, "wire_strain_percent": 0, "partner_principal_strains_percent": [-0.2, -2.2], "wire_thickness_A": 14.3, "partner_thickness_A": 8.7, "wire_atoms_in_a_full_layer": 16, "wire_atoms_added_at_the_interface": 0, "wires_outer_layers": [{"atoms": 16, "spacing_from_the_partners_first_layer_A": 2.24}], "pairs_across_the_interface": {"Al-Ru": {"shortest_A": 2.43, "within_3.2_A": {"pairs_per_nm2": 25.9, "mean_A": 2.75}}, "Ni-Ru": {"shortest_A": 2.44, "within_3.24_A": {"pairs_per_nm2": 24.8, "mean_A": 2.77}}}, "work_of_separation_J_m2": 3.7, "work_of_parting_one_layer_within_the_wire_J_m2": 3.58, "found_by": "learned potentials' searches over translations and the number of the wire's formula units, with the lowest forms relaxed in r²SCAN. The orientation and termination were chosen, and the interface was kept sharp."}, "in_the_perfect_crystal": [{"form": "interstitial", "r²SCAN": {"nearest_site_of_the_clean_cell_A": 1.43, "guest_to_neighbours_A": {"Ni": [1.57, 1.57], "Al": [2.06, 2.06, 2.06, 2.06]}, "guest_Voronoi_volume_A3": 6.7, "largest_move_of_the_host_A": 0.14, "guest_Bader_charge_e": -0.65}}], "at_the_interface": [{"form": "interstitial, on the plane", "such_places_per_nm2": 1.08, "r²SCAN": {"nearest_site_of_the_clean_cell_A": 1.49, "guest_to_neighbours_A": {"Ni": [1.71, 1.99], "Ru": [1.87, 1.87, 1.95]}, "guest_Voronoi_volume_A3": 7.7, "largest_move_of_the_host_A": 0.23, "guest_Bader_charge_e": -0.25, "segregation_energy_eV": -0.6}}, {"form": "interstitial, on the plane", "such_places_per_nm2": 1.08, "r²SCAN": {"nearest_site_of_the_clean_cell_A": 1.65, "guest_to_neighbours_A": {"Ni": [1.74, 1.92], "Ru": [1.91, 1.94, 1.96]}, "guest_Voronoi_volume_A3": 7.6, "largest_move_of_the_host_A": 0.11, "guest_Bader_charge_e": -0.25, "segregation_energy_eV": -0.57}}, {"form": "interstitial, on the plane", "such_places_per_nm2": 1.08, "r²SCAN": {"nearest_site_of_the_clean_cell_A": 1.59, "guest_to_neighbours_A": {"Ni": [1.73, 1.98], "Ru": [1.87, 1.87, 1.91]}, "guest_Voronoi_volume_A3": 7.6, "largest_move_of_the_host_A": 0.14, "guest_Bader_charge_e": -0.23, "segregation_energy_eV": -0.57}}, {"form": "interstitial, on the plane", "such_places_per_nm2": 1.08, "r²SCAN": {"nearest_site_of_the_clean_cell_A": 1.68, "guest_to_neighbours_A": {"Ni": [1.76, 2.02], "Ru": [1.87, 1.91, 1.92]}, "guest_Voronoi_volume_A3": 7.5, "largest_move_of_the_host_A": 0.08, "guest_Bader_charge_e": -0.22, "segregation_energy_eV": -0.52}}, {"form": "interstitial, on the plane", "such_places_per_nm2": 2.16, "r²SCAN": {"nearest_site_of_the_clean_cell_A": 1.75, "guest_to_neighbours_A": {"Ni": [1.8], "Ru": [1.81, 1.86, 1.98], "Al": [2.08, 2.28]}, "guest_Voronoi_volume_A3": 7.7, "largest_move_of_the_host_A": 0.12, "guest_Bader_charge_e": -0.34, "segregation_energy_eV": -0.49}}, {"form": "interstitial, on the plane", "such_places_per_nm2": 2.16, "r²SCAN": {"nearest_site_of_the_clean_cell_A": 1.75, "guest_to_neighbours_A": {"Ni": [1.78], "Ru": [1.8, 1.83, 2.02], "Al": [2.12, 2.27]}, "guest_Voronoi_volume_A3": 7.7, "largest_move_of_the_host_A": 0.11, "guest_Bader_charge_e": -0.31, "segregation_energy_eV": -0.49}}], "lowest_form": {"segregation_energy_eV": {"r²SCAN": -0.6, "PBEsol": -0.62, "RPBE": -0.6}, "agreement": "The methods agree on the sign. In r²SCAN, PBEsol and RPBE the interface binds the guest. They span 0.02 eV, or 3% of the largest."}, "cohesion": {"method": "The cell is parted between its two materials by 13 Å of vacuum, with a dipole correction, and relaxed. The change in the work of separation is the guest's energy on the faces less that in its lowest form at the interface (Rice and Wang's measure), so a positive one strengthens it and a negative one embrittles it. This is ideal brittle parting, with no plasticity, and it matters only as far as the guest gathers there. r²SCAN relaxed 5 of the potential's forms on the faces. The two materials stay joined at the cell's second interface.", "lab_check": "This sort missed its lab check, of the sign of a guest's effect on adhesion. With the guest in the lowest form that counted on either face, r²SCAN (in some cases r²SCAN+rVV10) had the right sign in 12 of 13 cases where it lowers a measured adhesion, and in 6 of 11 where it raises one (3 of 11 before we found values on oxides' faces unsound, and stopped counting them). With the guest kept on the wire's face those were 9 of 13 and 9 of 11. Most of the measurements are loose, and a bare face can be far more reactive than a real one.", "doubts": ["Some of these results are doubtful; see the notes after them."], "with_the_guest_on_the_face_of_the_wire": {"form": "added, 0.8 Å beyond the outermost plane of the face of NiAl", "r²SCAN": {"guest_to_neighbours_A": {"Ni": [1.68, 1.68], "Al": [2.0]}, "largest_move_of_the_host_A": 0.08, "guest_Bader_charge_e": -0.45, "change_in_work_function_eV": -0.05, "segregation_energy_eV": -1.18}, "change_in_work_of_separation_eV_per_guest": {"r²SCAN": -0.58, "PBEsol": -0.47, "RPBE": -0.45}, "at_this_coverage": {"r²SCAN": {"J_m2": -0.1, "percent_of_the_clean_work": -2.7}}, "agreement": "The methods agree on the sign. In r²SCAN, PBEsol and RPBE it lowers the work of this parting, which isn't the easiest. They span 0.13 eV, or 22% of the largest."}, "with_the_guest_on_the_face_of_the_other_material": {"form": "added, 1.1 Å beyond the outermost plane of the face of Ru", "r²SCAN": {"guest_to_neighbours_A": {"Ru": [1.89, 1.89, 1.89]}, "largest_move_of_the_host_A": 0.03, "guest_Bader_charge_e": -0.28, "change_in_work_function_eV": 0.02, "segregation_energy_eV": -1.36}, "change_in_work_of_separation_eV_per_guest": {"r²SCAN": -0.76, "PBEsol": -0.69, "RPBE": -0.68}, "at_this_coverage": {"r²SCAN": {"J_m2": -0.13, "percent_of_the_clean_work": -3.5}}, "agreement": "The methods agree on the sign. In r²SCAN, PBEsol and RPBE it lowers the work of separation of the interface. They span 0.08 eV, or 11% of the largest."}, "notes_on_the_results": {"doubts": ["The clean NiAl parts more easily within itself, so this isn't where the joint would break, and its own atoms may also gain by staying on the other face."]}}, "structure": {"about": "The lowest form at the interface, relaxed in r²SCAN, in Å, from the guest outwards. The interface is normal to z.", "cell": [[0.0, 8.099, 0.0], [-11.454, -4.05, 0.0], [-1.27, 0.0, 22.998]], "atoms": "H 0.00 0.00 0.00; Ni -0.96 0.00 -1.41; Ru 0.75 -1.33 1.08; Ru 0.74 1.33 1.09; Ru -1.65 0.01 1.03; Ni 1.59 0.00 -1.20; Al 0.39 2.26 -1.16; Al 0.39 -2.26 -1.16; Ru 3.04 0.00 0.95; Ru -1.55 -2.71 1.07; Ru -1.55 2.72 1.07; Al 0.43 0.00 -3.31; Al -2.49 1.96 -1.16; Al -2.49 -1.97 -1.16; Ru -0.84 -1.34 3.15; Ru -0.84 1.35 3.15; Ru 1.47 0.00 3.21; Ni -1.00 2.04 -3.20; Ni -1.01 -2.05 -3.20; Al 3.30 1.82 -1.16; Al 3.30 -1.82 -1.16; Ni -3.87 0.00 -1.22; Al -2.45 0.00 -3.26; Ni 1.85 2.02 -3.17; Ni 1.85 -2.03 -3.17; Ru 2.98 -2.78 1.06; Ru 2.98 2.78 1.06; Ru 0.67 4.05 0.95; Ru -3.87 -1.35 1.05; Ru -3.87 1.36 1.05; Ru 1.44 -2.70 3.15; Ni -1.23 -4.05 -1.17; Ru 1.44 2.71 3.15; Ru -3.15 0.00 3.17; Al 3.27 0.00 -3.20; Ni 2.11 4.05 -1.19; Ni 4.90 0.00 -1.19; Ru 3.73 -1.35 3.16; Ru 3.73 1.36 3.16; Al 0.43 4.05 -3.20; Ru -3.13 -2.71 3.16; Ru -3.13 2.71 3.15; Ru -0.85 -4.05 3.20; Ni -1.00 0.00 -5.28; Ni -3.89 2.01 -3.23; Ni -3.89 -2.01 -3.23; Ru -1.63 0.00 5.26; Ru 0.69 -1.34 5.31; Ru 0.69 1.34 5.31; Ru 5.26 -1.31 1.06; Ru 5.26 1.32 1.06; Ni 1.87 0.00 -5.27; Al 0.43 2.03 -5.25; Al 0.43 -2.03 -5.25; Ru -3.87 -4.04 1.05; Al -5.28 -1.94 -1.15; Al -5.29 1.94 -1.15; Al -2.44 -4.05 -3.27; Ni -3.90 -4.06 -1.40; Ni 4.70 2.01 -3.20; Ni 4.70 -2.01 -3.20; Ru 2.99 0.00 5.27; Al -2.43 2.02 -5.25; Al -2.44 -2.03 -5.25; Al 3.28 4.05 -3.28; Ru -1.60 -2.70 5.30; Ru -1.60 2.70 5.30; Al -5.33 0.00 -3.21; Ni 4.58 4.05 -1.29; Ru 3.77 4.05 3.16; Ru -5.42 -1.35 3.17; Ru -5.42 1.36 3.17; Al 3.28 2.02 -5.25; Al 3.29 -2.03 -5.25; Ni -3.88 0.00 -5.24; Ru 2.97 2.71 5.30; Ru 2.97 -2.71 5.30; Ru 0.68 4.05 5.24; Ni -0.99 -4.05 -5.24; Ru -3.89 -1.36 5.28; Ru -3.89 1.36 5.29; Ru 5.36 4.05 1.03; Ni 1.85 4.05 -5.26; Ni 4.70 0.00 -5.26; Al 0.44 0.00 -7.29; Al -5.33 -4.05 -3.28; Ru -5.42 -4.05 3.14; Ru -0.86 -1.27 7.39; Ru -0.86 1.27 7.39; Ru 5.26 -1.35 5.29; Ru 1.48 0.00 7.43; Ru 5.26 1.35 5.29; Ni -0.99 2.02 -7.28; Ni -0.99 -2.02 -7.28; Al -2.44 0.00 -7.28; Ni -3.87 -4.05 -5.27; Al -5.31 2.02 -5.25; Al -5.31 -2.03 -5.25; Ru -3.92 -4.05 5.31; Ni 1.87 2.02 -7.28; Ni 1.87 -2.03 -7.28; Ru 1.39 2.73 7.38; Ru 1.39 -2.73 7.38; Al 3.30 0.00 -7.29; Ru -3.22 0.00 7.46; Ni 4.72 4.05 -5.26; Al 0.43 4.05 -7.27; Ru 3.69 1.35 7.40; Ru 3.69 -1.36 7.40; Ru -3.12 2.77 7.39; Ru -3.12 -2.77 7.39; Ni -3.86 2.03 -7.28; Ni -3.86 -2.03 -7.28; Ru 5.27 4.05 5.30; Ru -0.86 -4.05 7.51; Al -2.42 -4.05 -7.27; Ni 4.72 2.03 -7.28; Ni 4.72 -2.03 -7.29; Al 3.29 4.05 -7.28; Al -5.29 0.00 -7.28; Ru 3.73 4.05 7.39; Ru -5.43 -1.33 7.39; Ru -5.43 1.33 7.39; Ni -1.00 0.00 -9.30; Ni 1.88 0.00 -9.31; Al 0.44 -2.03 -9.32; Al 0.44 2.03 -9.32; Ni 0.40 0.00 9.66; Al -2.41 2.02 -9.31; Al -2.41 -2.02 -9.31; Al -5.31 -4.05 -7.29; Ni -2.05 0.00 9.67; Al -0.81 -2.25 9.61; Al -0.81 2.25 9.61; Al 2.09 1.89 9.60; Al 2.09 -1.89 9.60; Ru -5.50 -4.05 7.41; Ni -3.84 0.00 -9.32; Al 3.30 -2.02 -9.31; Al 3.30 2.02 -9.31; Ni -0.97 -4.05 -9.29; Ni 3.59 0.00 9.65; Ni 1.86 4.05 -9.30; Ni 4.73 0.00 -9.33; Al -3.71 1.87 9.60; Al -3.71 -1.87 9.60; Ni 0.87 4.05 9.62; Ni -2.48 -4.05 9.63; Ni -3.85 -4.05 -9.29; Al 4.92 2.01 9.60; Al 4.92 -2.01 9.60; Ni -5.22 0.00 9.65; Ni 3.46 4.05 9.83; Ni 4.73 4.05 -9.29; Al 0.45 0.00 -11.28; Al 6.17 -2.02 -9.31; Al 6.17 2.02 -9.31; Ni -0.98 -2.03 -11.37; Ni -0.98 2.03 -11.37; Al -2.39 0.00 -11.36; Ni 1.88 -2.03 -11.37; Ni 1.88 2.04 -11.37; Ni -5.03 -4.05 9.80; Al 3.29 0.00 -11.38; Al 0.45 -4.05 -11.36; Ni -3.84 2.01 -11.34; Ni -3.84 -2.01 -11.34; Al -2.40 -4.05 -11.26; Al 3.30 4.05 -11.28; Ni 4.74 2.00 -11.34; Ni 4.74 -2.00 -11.34; Al 6.19 0.00 -11.32; Al 6.18 4.05 -11.30"}, "run_times": ["relaxations with the learned potential PET-MAD, which propose the guest's sites, 4 runs (128 to 172 atoms): 160 to 245 s each on 16 vCPUs (AMD EPYC, Intel Xeon).", "r²SCAN relaxation, 19 runs (128 to 173 atoms): 128 to 1,921 s each on 8 vCPUs (AMD EPYC, Intel Xeon).", "r²SCAN single point, with a search for lower electronic states, in the DFT code (128 atoms): 36 s on one H200.", "r²SCAN single point, with a search for lower electronic states, in the DFT code (129 atoms): 39 s on one H100.", "PBEsol stresses of the perfect crystal, for its lattice, in the DFT code (2 atoms): 5 s on 16 vCPUs (AMD EPYC).", "PBEsol single point, with a search for lower electronic states, in the DFT code, 2 runs (128 to 129 atoms): 19 to 20 s each on one H200.", "RPBE stresses of the perfect crystal, for its lattice, in the DFT code (2 atoms): 7 s on 16 vCPUs (AMD EPYC).", "RPBE single point, with a search for lower electronic states, in the DFT code, 2 runs (128 to 129 atoms): 23 to 24 s each on one H100.", "r²SCAN single point, with a search for lower electronic states, in the DFT code, 7 runs (172 to 173 atoms): 1,183 to 2,599 s each on 16 vCPUs (AMD EPYC, AMD EPYC 9755, Intel Xeon).", "PBEsol single point, with a search for lower electronic states, in the DFT code, 2 runs (172 to 173 atoms): 672 to 1,315 s each on 16 vCPUs (AMD EPYC).", "RPBE single point, with a search for lower electronic states, in the DFT code, 2 runs (172 to 173 atoms): 790 to 811 s each on 16 vCPUs (Intel Xeon).", "r²SCAN relaxation, 7 runs (172 to 173 atoms): 299 to 645 s each on 16 vCPUs (AMD EPYC, Intel Xeon).", "r²SCAN single point, with a search for lower electronic states, in the DFT code, in which at least one calculation stopped for want of memory, 4 runs: 107 to 428 s each on 16 vCPUs (Intel Xeon).", "r²SCAN single point, with a search for lower electronic states, in the DFT code, 4 runs (172 to 173 atoms): 1,020 to 1,471 s each on 32 vCPUs (Intel Xeon).", "PBEsol single point, with a search for lower electronic states, in the DFT code, in which at least one calculation stopped for want of memory, 3 runs: 109 to 156 s each on 16 vCPUs (AMD EPYC, Intel Xeon).", "PBEsol single point, with a search for lower electronic states, in the DFT code, 3 runs (172 to 173 atoms): 575 to 949 s each on 32 vCPUs (Intel Xeon).", "RPBE single point, with a search for lower electronic states, in the DFT code, in which at least one calculation stopped for want of memory, 3 runs: 221 to 327 s each on 16 vCPUs (AMD EPYC, Intel Xeon).", "RPBE single point, with a search for lower electronic states, in the DFT code, 3 runs (172 to 173 atoms): 536 to 696 s each on 32 vCPUs (AMD EPYC, Intel Xeon)."]}